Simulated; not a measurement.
{"formula": "SmCrO3", "space_group": "Pnma", "property": "relaxed structure and ground state", "method": {"name": "vdW-DF-cx", "program": "VASP 6.6.1", "in_general": "The crystal is relaxed with density functional theory in VASP, a plane-wave PAW code, using vdW-DF-cx, a nonlocal van der Waals functional, with spin. DFT starts from a learned potential's guess (PET-MAD or PET-OMat) where that lies near the starting structure, and from the starting structure too where the guess goes far. A few collinear magnetic orders are tried wherever a moment survives, and the relaxation keeps the starting symmetry unless such an order lowers it. All this is at 0 K, for perfectly ordered crystals, without zero-point energy, spin–orbit coupling or a Hubbard U. VASP gives the energies, forces and stresses, and our own optimiser moves the atoms and the cell, with the stress corrected for the finite cutoff.", "caveats": ["Sm's empty 4f level may really lie below the conduction band, and narrow the gap.", "Holding 4f in the core can leave false steps in formation energy against La and Lu, which keep it in the valence. We haven't measured them in vdW-DF-cx. A frozen 4f shell overstates the lanthanides' contraction. In our r²SCAN tests against measured cells, insulators' volumes were typically 2% too large with Pr or Nd and 1 to 2% too small with Dy to Tm, against 0.5% too large with Y, La or Lu.", "This functional's exchange is a GGA's, which makes a magnetic insulator's gap far too narrow, or closes it. In our test rev-vdW-DF2 gave NiCl₂ 1.0 eV, where HSE06 gave 4.2.", "Our PAW files hold the 4f electrons of Sm in the core, as those of a trivalent ion, so its 4f moments and levels are left out unless a method treats that shell by name."]}, "notes": ["Sm is calculated as trivalent, with its 4f electrons held in the core, so their moment and levels are left out.", "This functional's exchange is a GGA's, which makes a magnetic insulator's gap far too narrow, or closes it. In our test rev-vdW-DF2 gave NiCl₂ 1.0 eV, where HSE06 gave 4.2."], "values": {"volume_Å3_per_atom": 11.11, "density_g_per_cm3": 7.48, "formation_energy_eV_per_atom": -2.917, "band_gap_eV": 1.42, "least_direct_gap_eV": 1.44, "magnetic_order_without_4f_moments": "antiferromagnetic", "net_spin_moment_without_4f_moments_μB_per_formula_unit": 0.0, "largest_atomic_spin_moment_without_4f_moments_μB": 2.21}, "structure": {"cell": {"a": 5.509, "b": 7.599, "c": 5.31}, "sites": [["Sm", "4c", 0.0582, 0.25, 0.486], ["Cr", "4a", 0, 0, 0], ["O", "4c", 0.4787, 0.25, 0.5871], ["O", "8d", 0.2051, 0.5457, 0.702]], "relaxed_in": "vdW-DF-cx", "starting_structure": "a calculated one from the Materials Project", "before_relaxation": {"space_group": "Pnma", "cell": {"a": 5.547, "b": 7.654, "c": 5.352}, "sites": [["Sm", "4c", 0.058, 0.25, 0.4856], ["Cr", "4a", 0, 0, 0], ["O", "4c", 0.474, 0.25, 0.5926], ["O", "8d", 0.2038, 0.5486, 0.7014]]}}, "notes_on_the_results": {"notes": ["Relaxed SmCrO₃: space group Pnma, 20 atoms in the primitive cell, 11.11 Å³ per atom, 7.48 g/cm³", "Neighbours: Sm has 8 O at 2.31 to 2.65 Å [1 more O at 3.07 Å]. Cr has 6 O (2 at 1.96 and 4 at 1.98 Å) [CrO₆ octahedron]. O1 has 2 Cr at 1.96 Å (152° apart) and 2 Sm at 2.31 and 2.38 Å. O2 has 2 Cr at 1.98 Å (151° apart) and 3 Sm (1 at 2.35, 1 at 2.53 and 1 at 2.65 Å). The shortest Sm–Cr distance is 3.09 Å, Sm–Sm 3.72 Å and Cr–Cr 3.80 Å.", "Formation energy: −2.917 eV per atom, from rhombohedral Sm (space group R-3m), antiferromagnetic bcc Cr (space group Im-3m) and O₂ molecules.", "Holding 4f in the core can leave false steps in formation energy against La and Lu, which keep it in the valence. We haven't measured them in vdW-DF-cx. A frozen 4f shell overstates the lanthanides' contraction. In our r²SCAN tests against measured cells, insulators' volumes were typically 2% too large with Pr or Nd and 1 to 2% too small with Dy to Tm, against 0.5% too large with Y, La or Lu. Sm's empty 4f level may really lie below the conduction band, and narrow the gap.", "Magnetism: antiferromagnetic, with no net moment. Spins are opposed in all of the Cr–Cr pairs at 3.80 Å and in all at 3.83 Å. The spins form alternating (110) layers, 2.2 Å apart. The pairs that O bridges at over 140° are Cr–O–Cr at 3.80 Å (152°) and 3.83 Å (151°), all opposed. The moments within atomic spheres, whose radii are about 0.4 of each atom's shortest bond and so grow with it, are Cr ±2.21 μB. Sm's 4f moment is left out, since its 4f electrons are held in the core.", "This is the lowest state found from 18 collinear starts. On the structure relaxed from parallel spins, rougher runs with fewer k-points give the states these energies in meV per Cr, by the share of Cr–Cr pairs that are opposed: this order (all at 3.81 Å, all at 3.84 Å and none at 5.32 Å), −68; half at 3.81 Å, all at 3.84 Å and none at 5.32 Å, −56; all at 3.81 Å, half at 3.84 Å and all at 5.32 Å, −51; all at 3.81 Å, half at 3.84 Å and none at 5.32 Å, −47; parallel, 0. With each relaxed and with the full k-points, this state lies 75 meV per Cr below parallel spins. The list leaves out further states, from −46 up.", "Band gap (vdW-DF-cx): 1.42 eV, indirect, from the zone-boundary point k = (0.5, 0, 0.5) to Γ. The least direct gap is 1.44 eV, at Γ. Here k is in the reciprocal axes of the conventional cell."]}, "run_times": {"this_calculation": ["The learned potential PET-OMat, first guess at the structure, which DFT may not use (20 atoms): 10 s on 4 vCPUs (AMD EPYC).", "VASP, vdW-DF-cx single point, 27 runs: from 34 s (20 atoms, 36 k-points, light settings) to 25 min (40 atoms, 18 k-points, spin-polarised, light settings) on 32 vCPUs, summing to 1.7 h.", "The learned potential PET-OMat, finite-difference Hessian to precondition DFT's relaxation, 3 runs: from 12 s to 14 s (both of those: 20 atoms) on 4 vCPUs (Intel Xeon), summing to 38 s.", "VASP, vdW-DF-cx relaxation, 3 runs (spin-polarised): from 3.9 min (20 atoms, 24 k-points, 3 steps) to 15 min (40 atoms, 12 k-points, 4 steps) on 32 vCPUs, summing to 24 min.", "VASP, vdW-DF-cx single point with band energies (20 atoms, 96 k-points, bands at 181 k-points, spin-polarised): 12 min on 32 vCPUs (Intel Xeon).", "Together these used 75 vCPU-hours."]}}